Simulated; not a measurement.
{"material": "AgIn₂ with Fe on 4 of 8 Ag sites", "family": "alloyed compounds of solder joints and wire bonds", "design": {"compound": "AgIn2", "pad_additive": "Fe", "pad_percent": 50, "solder_additive": "none", "solder_percent": 50}, "formula": "AgFeIn4", "started_from": "a measured structure of the plain compound (Havinga et al., Journal of the Less Common Metals, 1972; Crystallography Open Database 1509415)", "space_group_of_that_start": "I4/mcm", "method": "r²SCAN, at 0 K, with the cell and atoms relaxed and without spin–orbit coupling", "check_against_measurements": {"summary": "For plain compounds the change of volume passed its check against diffraction, where differences between two missed by 1.6 percentage points (root mean square, 106 crystals), or 2.1 for those of Fe and Co (19). So did an additive's effect on it in alloys without Fe or Co, missing by 0.8 in 10 series. The heat was compared with calorimetry on 52 crystals, and on 11 additions, whose effects it missed by 3.7 kJ for each mole of atoms, against a bar of 2.5, and the energy above rivals is unchecked.", "properties": {"change of volume": {"bar": "missed, with an error in an additive's effect of 1.01 percentage points in alloys with Fe or Co, the only ones that missed, against a bar of 1 and 1.7 for predicting no change", "least_change_taken_as_resolved": "2.2 percentage points"}, "heat of reaction": {"bar": "missed, with an error in a change of 11 kJ for each mole of atoms, against a bar of 8 and 27 for predicting no change", "least_change_taken_as_resolved": "11.1 kJ/mol of atoms"}}}, "caution": "Some of these results are doubtful; see the notes after them.", "volume_change_on_forming_from_the_solid_elements_percent": -7.04, "heat_of_formation_kJ_per_mole_of_atoms": 4.57, "energy_above_its_rivals_kJ_per_mole_of_atoms": 6.67, "rivals_lowest_mixture_by_shares_of_the_atoms": {"Fe": 0.167, "In": 0.333, "AgIn2": 0.5}, "largest_move_of_an_atom_on_relaxing_angstrom": 0.13, "largest_strain_of_the_cells_shape_percent": 2.4, "passes_the_test_of_stability": false, "test_of_stability": "On relaxing, no atom moves by over 0.6 Å and the cell's shape strains by at most 12%. The crystal also lies at most 5 kJ for each mole of atoms above its rivals, or, if the compound without additives already lies above its own rivals, at most 5 kJ more than that.", "volume_cubic_angstrom_per_atom": 20.784, "density_g_per_cm3": 8.296, "structure_before_relaxing": {"cell_angstrom": [[6.7193, 0.0, 0.0], [0.0, 6.7193, 0.0], [0.0, 0.0, 5.488]], "symbols": ["Ag", "Ag", "In", "In", "In", "In", "Fe", "Fe", "In", "In", "In", "In"], "fractional_positions": [[0.5, 0.5, 0.25], [0.5, 0.5, 0.75], [0.6563, 0.1563, 0.0], [0.8437, 0.3437, 0.5], [0.8437, 0.6563, 0.0], [0.6563, 0.8437, 0.5], [0.0, 0.0, 0.75], [0.0, 0.0, 0.25], [0.1563, 0.6563, 0.5], [0.3437, 0.8437, 0.0], [0.3437, 0.1563, 0.5], [0.1563, 0.3437, 0.0]]}, "structure_after_relaxing": {"cell_angstrom": [[6.8168, -0.0, 0.0], [0.0, 6.8168, -0.0], [-0.0, -0.0, 5.3672]], "symbols": ["Ag", "Ag", "In", "In", "In", "In", "Fe", "Fe", "In", "In", "In", "In"], "fractional_positions": [[0.5, 0.5, 0.25], [0.5, 0.5, 0.75], [0.67336, 0.14817, -0.0], [0.85183, 0.32664, 0.5], [0.85183, 0.67336, -0.0], [0.67336, 0.85183, 0.5], [0.0, 0.0, 0.75], [0.0, 0.0, 0.25], [0.14817, 0.67336, 0.5], [0.32664, 0.85183, -0.0], [0.32664, 0.14817, 0.5], [0.14817, 0.32664, -0.0]]}, "additives_sites": "One ordered arrangement, the lowest that the learned potential PET-MAD found on relaxing candidates. It also gave the starting volume.", "moments_from_a_parallel_start_bohr_magnetons": [-0.01, -0.01, -0.03, -0.03, -0.03, -0.03, 2.56, 2.56, -0.03, -0.03, -0.03, -0.03], "unused_percentage": "Where the design's additive is \"none\", nothing is added, and the percentage beside it has no effect.", "notes_on_the_results": {"warnings": "The compound is in the lowest of the ordered structures that were tried, which isn't always the one that is known, and it may form only when hot or under pressure. Most measured compounds of Cu, Ni, Fe and Co give out more heat than is calculated, so a positive heat needn't mean that one doesn't form. The rivals are the elements and a list of binary compounds, calculated in the same way, with no solid solutions or ternary compounds. Phonons aren't tested. A second relaxation, from small moments on Fe, didn't settle, so a lower state of that kind isn't ruled out."}, "run_times": ["search of arrangements with the learned potential PET-MAD (24 atoms): 104 s on 16 vCPUs (AMD EPYC).", "r²SCAN relaxation of the cell, 2 runs (12 atoms): 208 to 786 s each on 16 vCPUs (AMD EPYC).", "r²SCAN relaxation of the cell, with no result: 390 s on 16 vCPUs (Intel Xeon)."]}